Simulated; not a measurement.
{"material": "amorphous Al₀.₇Ta₀.₃O₁.₃₁N₀.₃₃ on GaN", "family": "amorphous insulators on GaN and silicon carbide", "design": {"channel": "GaN", "host": "Al", "guest": "Ta", "share": 0.3, "nitrogen": 0.2}, "what": "one cell of amorphous Al₀.₇Ta₀.₃O₁.₃₁N₀.₃₃", "formula": "Al31Ta13N14O58", "method": "Quenched from the melt with the learned potential PET-MAD, which also gave the vibrations, and relaxed with its cell in r²SCAN (our DFT code). The gap with vibrations is from one snapshot, so its difference from the gap at rest is noisy. A gap is at Γ. It passes over one filled level for every 20 anions, and up to as many empty ones that are spread over fewer than ten atoms. The optical permittivity is from r²SCAN in VASP.", "check_against_measurements": {"summary": "Barriers for holes were compared with 18 photoemission values from three groups, mostly of simple oxides on GaN. A change of insulator within one group's values was 0.63 eV off, against 1.03 eV for predicting no change, but among the metal oxides alone it was hardly better than predicting no change. Barriers for electrons failed the same check (1.6 eV off, no better than no change), and oxynitrides, the interface's own dipole and the other properties are unchecked.", "properties": {"barrier for holes": {"bar": "missed, with an error in a change of 0.63 eV, where 0.5 was allowed and predicting no change gives 1.03", "least_change_taken_as_resolved": "0.65 eV"}}, "failed": {"barrier for electrons": "an error in a change of 1.63 eV, against a bar of 0.50 and 1.60 for predicting no change"}}, "known_limit": "Against 12 measured cases on GaN and SiC, ten of this method's conduction edges were within about 0.8 eV, as often high as low. MgO's was about 3 eV too low, and that of an oxide of Al and Ti 1.5 eV too high. So a change in the barrier for electrons between insulators was no better than predicting none.", "caveats": ["By our own rule, a cell is partly crystallised if its cations' strongest Bragg peak is over half a perfect crystal's. Glassy ones have 0.15 to 0.4 of it, and some lie between.", "The hybrid's gaps of these glasses can miss those of real films by about 2 eV either way. Silica's is 9.9 eV against a measured 8.9 (Afanas'ev and Stesmans, 2000), and MgO's barriers on GaN are 2.3 eV for holes and 0.1 for electrons, against a measured 1.2 and 2.8 (Supardan and colleagues, 2019)."], "quench_ps": 13.8, "partly_crystallised": false, "gap_ev": {"r2scan": 3.514, "hse06": 4.46, "dielectric_dependent_pbe0": 5.603, "dielectric_dependent_pbe0_with_vibrations": 5.284}, "cations": {"Al": {"anions_around": 4.258, "median_bond_angstrom": 1.816}, "Ta": {"anions_around": 5.308, "median_bond_angstrom": 1.96}}, "largest_force_left_ev_angstrom": 0.042, "structure_from_learned_potential": {"lattice_angstrom": [[11.538, 0.0, 0.0], [0.0, 11.538, 0.0], [0.0, 0.0, 11.538]], "sites_fractional": [["O", 0.2692, 0.9517, 0.2331], ["Ta", 0.1344, 0.978, 0.9957], ["O", 0.8328, 0.2571, 0.7596], ["Al", 0.0434, 0.3889, 0.3069], ["Al", 0.0881, 0.3712, 0.0144], ["O", 0.0738, 0.5422, 0.2942], ["O", 0.8861, 0.6099, 0.4634], ["Al", 0.792, 0.7976, 0.2194], ["Al", 0.5746, 0.2718, 0.8606], ["O", 0.5011, 0.9245, 0.2111], ["O", 0.5209, 0.4079, 0.1482], ["O", 0.106, 0.7941, 0.1236], ["N", 0.1496, 0.8324, 0.7037], ["O", 0.3634, 0.1082, 0.0578], ["Al", 0.0816, 0.7629, 0.8376], ["N", 0.7826, 0.0172, 0.8637], ["O", 0.6563, 0.739, 0.2275], ["Al", 0.7428, 0.3361, 0.6673], ["O", 0.0519, 0.7686, 0.4034], ["O", 0.1861, 0.109, 0.9241], ["O", 0.3084, 0.4975, 0.1892], ["Ta", 0.3642, 0.7373, 0.9607], ["O", 0.0682, 0.5179, 0.0548], ["Al", 0.8998, 0.6005, 0.8358], ["O", 0.0417, 0.3124, 0.1745], ["O", 0.2708, 0.8763, 0.0106], ["Al", 0.7406, 0.1369, 0.5086], ["Al", 0.2501, 0.8069, 0.1798], ["O", 0.5171, 0.7711, 0.9605], ["Al", 0.2284, 0.5466, 0.3105], ["O", 0.2894, 0.5718, 0.4463], ["Al", 0.5892, 0.3979, 0.2906], ["Ta", 0.5727, 0.6189, 0.4483], ["O", 0.1933, 0.6812, 0.9152], ["N", 0.9438, 0.7075, 0.9496], ["Al", 0.1657, 0.5584, 0.8291], ["O", 0.3635, 0.7887, 0.8022], ["O", 0.8566, 0.8953, 0.3255], ["N", 0.029, 0.9076, 0.8958], ["O", 0.0525, 0.9925, 0.3132], ["Ta", 0.4264, 0.0623, 0.1956], ["O", 0.283, 0.8832, 0.4651], ["Ta", 0.3071, 0.8495, 0.6643], ["O", 0.2701, 0.5228, 0.7236], ["Al", 0.5301, 0.3358, 0.5291], ["O", 0.5703, 0.1467, 0.1644], ["Al", 0.6142, 0.5208, 0.6887], ["Al", 0.9606, 0.1985, 0.1146], ["O", 0.6099, 0.3706, 0.7429], ["O", 0.6818, 0.093, 0.3815], ["N", 0.5079, 0.5028, 0.5666], ["N", 0.8473, 0.8957, 0.1063], ["Al", 0.8321, 0.3248, 0.9053], ["Al", 0.5128, 0.7737, 0.2191], ["O", 0.3773, 0.5597, 0.966], ["O", 0.0803, 0.9809, 0.5151], ["O", 0.3534, 0.005, 0.6695], ["O", 0.4635, 0.7147, 0.3583], ["N", 0.9027, 0.8592, 0.5765], ["Al", 0.8525, 0.1014, 0.7512], ["Ta", 0.3055, 0.2785, 0.4351], ["O", 0.9608, 0.2762, 0.9811], ["O", 0.3505, 0.1251, 0.3298], ["O", 0.5441, 0.1367, 0.7849], ["N", 0.1901, 0.1592, 0.47], ["O", 0.8529, 0.4671, 0.8708], ["Ta", 0.8494, 0.8824, 0.9424], ["O", 0.4752, 0.3401, 0.3803], ["O", 0.5865, 0.8847, 0.7494], ["Al", 0.9837, 0.651, 0.3519], ["Al", 0.9717, 0.8915, 0.4288], ["Al", 0.0298, 0.9219, 0.6533], ["N", 0.9982, 0.0705, 0.7013], ["O", 0.8521, 0.1294, 0.1997], ["O", 0.2454, 0.3265, 0.0304], ["O", 0.9187, 0.3897, 0.3904], ["O", 0.7588, 0.4754, 0.6061], ["N", 0.6655, 0.7195, 0.5285], ["Al", 0.649, 0.0157, 0.7678], ["Al", 0.609, 0.2863, 0.0903], ["Al", 0.9273, 0.9877, 0.2109], ["Ta", 0.8216, 0.7185, 0.5805], ["O", 0.0334, 0.0603, 0.1034], ["N", 0.6931, 0.2807, 0.9631], ["O", 0.734, 0.0744, 0.6473], ["Ta", 0.0105, 0.6656, 0.0882], ["O", 0.8196, 0.6732, 0.7312], ["N", 0.6689, 0.5065, 0.3716], ["O", 0.3852, 0.7397, 0.1336], ["O", 0.1988, 0.3715, 0.3454], ["O", 0.9001, 0.676, 0.2188], ["O", 0.5841, 0.6252, 0.7828], ["O", 0.0404, 0.6211, 0.7697], ["Al", 0.3465, 0.5417, 0.5861], ["Al", 0.8078, 0.473, 0.45], ["Al", 0.4144, 0.1414, 0.6933], ["Ta", 0.2044, 0.0085, 0.385], ["N", 0.3185, 0.2374, 0.7823], ["O", 0.0806, 0.2934, 0.6456], ["O", 0.7347, 0.7781, 0.9135], ["O", 0.8933, 0.1667, 0.4968], ["N", 0.2961, 0.3744, 0.5665], ["O", 0.6784, 0.279, 0.5383], ["O", 0.1371, 0.4115, 0.8608], ["Al", 0.6064, 0.7628, 0.8343], ["Al", 0.3106, 0.2043, 0.9441], ["O", 0.3627, 0.7106, 0.5794], ["O", 0.6929, 0.3052, 0.2265], ["Al", 0.3176, 0.729, 0.426], ["Ta", 0.3755, 0.4333, 0.0623], ["Al", 0.7091, 0.1549, 0.2523], ["Ta", 0.2196, 0.3483, 0.7152], ["O", 0.4466, 0.2109, 0.5609], ["Ta", 0.0371, 0.1545, 0.5674], ["O", 0.4565, 0.2981, 0.9656], ["O", 0.241, 0.7063, 0.2937]]}, "structure_after_r2scan": {"lattice_angstrom": [[11.296, 0.017, 0.009], [0.017, 11.496, 0.06], [0.009, 0.06, 11.83]], "sites_fractional": [["O", 0.2686, 0.951, 0.2308], ["Ta", 0.136, 0.9828, 0.9929], ["O", 0.837, 0.2555, 0.7639], ["Al", 0.0426, 0.3872, 0.3071], ["Al", 0.0877, 0.3734, 0.0137], ["O", 0.075, 0.5406, 0.2946], ["O", 0.8861, 0.6085, 0.4589], ["Al", 0.7913, 0.7966, 0.2128], ["Al", 0.576, 0.2729, 0.8653], ["O", 0.5044, 0.9269, 0.2108], ["O", 0.5223, 0.4032, 0.1502], ["O", 0.1131, 0.7916, 0.1174], ["N", 0.149, 0.8306, 0.7009], ["O", 0.3631, 0.1125, 0.0585], ["Al", 0.0828, 0.7659, 0.8357], ["N", 0.7826, 0.0161, 0.863], ["O", 0.6557, 0.7337, 0.2156], ["Al", 0.7484, 0.3384, 0.6725], ["O", 0.0509, 0.7701, 0.3945], ["O", 0.1824, 0.1174, 0.924], ["O", 0.3093, 0.4966, 0.1895], ["Ta", 0.3636, 0.742, 0.9626], ["O", 0.0664, 0.5181, 0.0564], ["Al", 0.8975, 0.6029, 0.8346], ["O", 0.0402, 0.3128, 0.1778], ["O", 0.2764, 0.8863, 0.998], ["Al", 0.7387, 0.1374, 0.515], ["Al", 0.2493, 0.8043, 0.1883], ["O", 0.518, 0.7758, 0.9553], ["Al", 0.2327, 0.5422, 0.3119], ["O", 0.3032, 0.5678, 0.4419], ["Al", 0.5889, 0.3974, 0.2918], ["Ta", 0.5644, 0.6151, 0.4531], ["O", 0.195, 0.682, 0.9125], ["N", 0.9442, 0.7059, 0.9479], ["Al", 0.1684, 0.5605, 0.8267], ["O", 0.3633, 0.7845, 0.8008], ["O", 0.8523, 0.8948, 0.3165], ["N", 0.0304, 0.908, 0.897], ["O", 0.0506, 0.9952, 0.3104], ["Ta", 0.423, 0.0631, 0.1947], ["O", 0.2852, 0.8843, 0.4588], ["Ta", 0.3115, 0.8469, 0.6667], ["O", 0.2703, 0.5221, 0.7219], ["Al", 0.5332, 0.3365, 0.5295], ["O", 0.5714, 0.1499, 0.1716], ["Al", 0.6121, 0.5196, 0.6919], ["Al", 0.9598, 0.2002, 0.1172], ["O", 0.616, 0.3718, 0.7503], ["O", 0.6785, 0.0989, 0.3897], ["N", 0.5072, 0.4968, 0.5727], ["N", 0.8506, 0.8935, 0.1023], ["Al", 0.8335, 0.3247, 0.9053], ["Al", 0.5122, 0.7755, 0.2204], ["O", 0.3807, 0.5634, 0.9725], ["O", 0.0779, 0.9785, 0.5082], ["O", 0.3536, 0.0047, 0.6692], ["O", 0.466, 0.7219, 0.3587], ["N", 0.8984, 0.854, 0.5641], ["Al", 0.8548, 0.0994, 0.7525], ["Ta", 0.3052, 0.2781, 0.4421], ["O", 0.9616, 0.2783, 0.9854], ["O", 0.3452, 0.1259, 0.3262], ["O", 0.5429, 0.1385, 0.7884], ["N", 0.1922, 0.1558, 0.4739], ["O", 0.8518, 0.4671, 0.8661], ["Ta", 0.8501, 0.8824, 0.943], ["O", 0.4761, 0.3394, 0.3843], ["O", 0.5845, 0.8847, 0.7466], ["Al", 0.9825, 0.6505, 0.3469], ["Al", 0.9674, 0.8924, 0.4205], ["Al", 0.0276, 0.9148, 0.6407], ["N", 0.9979, 0.0601, 0.6955], ["O", 0.8497, 0.1277, 0.2002], ["O", 0.2428, 0.3284, 0.0315], ["O", 0.9191, 0.3869, 0.3937], ["O", 0.7637, 0.4782, 0.6087], ["N", 0.6614, 0.7126, 0.5299], ["Al", 0.6474, 0.0158, 0.7692], ["Al", 0.6181, 0.2861, 0.0969], ["Al", 0.9275, 0.9871, 0.2062], ["Ta", 0.8218, 0.7112, 0.5784], ["O", 0.0336, 0.0617, 0.1021], ["N", 0.6948, 0.2797, 0.9678], ["O", 0.7332, 0.0752, 0.6511], ["Ta", 0.0103, 0.6666, 0.0851], ["O", 0.8204, 0.6792, 0.7297], ["N", 0.6642, 0.5046, 0.3784], ["O", 0.3839, 0.7445, 0.1327], ["O", 0.2003, 0.3708, 0.3484], ["O", 0.9002, 0.6751, 0.2153], ["O", 0.5816, 0.6254, 0.7819], ["O", 0.0406, 0.6238, 0.77], ["Al", 0.3432, 0.5362, 0.5859], ["Al", 0.8076, 0.4707, 0.4534], ["Al", 0.413, 0.1426, 0.6953], ["Ta", 0.2052, 0.0087, 0.3826], ["N", 0.3154, 0.2381, 0.7818], ["O", 0.0719, 0.2886, 0.6516], ["O", 0.7356, 0.7765, 0.9108], ["O", 0.8932, 0.1658, 0.4981], ["N", 0.2857, 0.3754, 0.5685], ["O", 0.6828, 0.282, 0.5459], ["O", 0.1365, 0.4143, 0.8615], ["Al", 0.6066, 0.7628, 0.8305], ["Al", 0.3111, 0.2097, 0.9437], ["O", 0.3609, 0.7084, 0.5769], ["O", 0.699, 0.3073, 0.2319], ["Al", 0.3186, 0.7296, 0.4266], ["Ta", 0.3763, 0.4337, 0.0636], ["Al", 0.709, 0.1559, 0.2615], ["Ta", 0.2129, 0.3481, 0.717], ["O", 0.4463, 0.2126, 0.564], ["Ta", 0.0377, 0.1512, 0.5687], ["O", 0.452, 0.303, 0.9609], ["O", 0.2426, 0.7032, 0.2975]]}, "run_times": ["r²SCAN and HSE06 on the channel's crystal in our DFT code (4 atoms): 11 s on 16 vCPUs (Intel Xeon).", "melt, quench and vibrations of the glass with PET-MAD, 6 runs (116 atoms): 1,038 to 3,293 s each on 4 vCPUs (AMD EPYC, Intel Xeon).", "r²SCAN relaxation of the glass in our DFT code, 6 runs (116 atoms): 190 to 523 s each on 16 vCPUs (Intel Xeon).", "levels of the glass in our DFT code, once with HSE06 and twice with dielectric-dependent PBE0, 6 runs (116 atoms): 250 to 415 s each on 16 vCPUs (Intel Xeon).", "melt and quench of the insulator on the channel with PET-MAD, 10 runs (300 atoms): 1,375 to 2,218 s each on 16 vCPUs (AMD EPYC).", "r²SCAN relaxation of the stack in our DFT code, 10 runs (390 atoms): 388 to 850 s each on 16 vCPUs (Intel Xeon)."]}